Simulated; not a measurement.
{"film": "amorphous In–Ga–Zn oxide (In:Ga:Zn = 3:1:2)", "defect": "one H in an oxygen vacancy", "method": "Plane-wave PAW DFT in VASP 6.6.1, with the potentials In_d, Ga_d_GW, Zn, O and H, at 450 eV, in a periodic amorphous cell of about 72 metal atoms, made self-consistent at the one k-point (¼, ¼, ¼). Each run begins with a rough one in PBEsol, which in a charged cell gives a BRMIX warning, as it starts from neutral atoms. Every run is a single point at a structure that r²SCAN relaxed in our DFT code, in a cell that a learned potential had quenched. A defect's structure is a minimum from a search about one site. It needn't be the lowest there, nor its charge the stable one. The cell has one defect for about 100 O, and a uniform background cancels any charge. Its O are matched to the perfect film's by the least movement, which also names any vacant site, and a distance from the defect is from the nearest of that site and its H. r²SCAN and LAK are meta-GGAs, and HSE06 is a screened hybrid. A quadrupole coupling, as NMR sees it, is C_Q = eQV_zz/h, where V_zz is the largest principal value in size of the electric field gradient at the nucleus, with the atoms at rest and no spin. η is that tensor's asymmetry, from 0 to 1, and near 1 the sign of C_Q means little. Q is 2.85783 for ²H, −25.58 for ¹⁷O, 772 for ¹¹⁵In, 107 for ⁷¹Ga and 122 for ⁶⁷Zn, in mb (Pyykkö, Mol. Phys. 116, 1328, 2018), the last good to 8%. The cores are frozen, so their polarisation is left out. The atoms described are any H, any hydroxyl's O, the nearest metal to any H on metal and, where electrons are trapped, the nearby metal or pair of metals whose spheres gain most s electrons in r²SCAN. Beside an H, those must also match the metals that hold the electrons in our DFT code. If that leaves no O or no metal, the most changed one is added, which is that within 4 Å whose 1s level the defect moves most, up or down. In, Ga and Zn count as bonded to O within 2.65, 2.35 and 2.5 Å, and to H within 2.45, 2.2 and 2.25, and H to O within 1.3.", "film's_making": "The film is modelled by 7 cubic, periodic and stoichiometric cells of 168 atoms, with no surface and no hydrogen of their own. A learned potential cooled each from a melt, at 10 K/ps from 1,900 to 700 K, at no pressure. 1 more of this film's cells was dropped for beginning to crystallise. r²SCAN relaxed the cells to zero pressure, though a cube keeps a shear stress of about 1 GPa, and aged them: it put a vacancy (neutral, and +2) or a proton at each O, or a hydride beside each metal atom, relaxed, undid that and relaxed again, and kept any form that was over 0.04 eV lower with no O–O or metal–metal bond. A wider search can still find lower ones. A sputtered or ALD film isn't made so, and its structure may differ.", "known_errors": "Against PySCF's r²SCAN with all electrons in 11 small molecules, the gradients at In, Ga and Zn were on average 10 to 12% too small with the usual potentials, and 2 to 4% with semicore ones, which free the next s and p shells. With either they were about 4% too small at O, and 3% too large at H. In four cells of amorphous InGaZnO₄, semicore potentials raised In's by 10%, Ga's by 9% and Zn's by 4%. No value here is corrected for that. In five defects' cells with the usual potentials, a cutoff of 600 eV or four k-points moved an element's in r²SCAN by under 1% on average. No larger cell was tried, and no second code has repeated a film.", "lab_check": "Against seven measured couplings of Zn, Ga and O in crystalline oxides and hydroxides, r²SCAN's median miss was 20%, which misses our bar of 15%, LAK's 20% and HSE06's 18%. r²SCAN's were 20 to 26% too small at three Ga, 43% at the one Zn, and up to 17% too large at three O. With semicore potentials, which we tried afterwards, its median miss was 18%. We found none at In or H, or in a film.", "series": "Quadrupole couplings: single H atoms in oxygen vacancies in amorphous In–Ga–Zn oxide (In:Ga:Zn = 3:1:2)", "cell": {"name": "cell 6, site 148", "atoms_with_no_defect": "In36 Ga12 Zn24 O96", "side_Å": 12.86, "film's_density_g/cm³": 6.19}, "charge": "−1", "hydrogen_is": "H on metal", "metals_about_the_vacant_site_in_the_perfect_film": "InZn2", "atoms_within_4_Å_of_the_defect_or_described_below,_by_their_numbers_in_this_cell,_xyz_in_Å": "the vacant site: 0.24 0.19 -0.34; H 167: 0.00 0.00 0.00; Zn 71: -0.51 0.27 1.53; Zn 58: -1.19 -0.01 -1.47; O 139: 0.94 -0.47 -2.12; In 10: 1.63 -1.34 -0.29; O 125: 1.03 -2.10 1.62; O 83: -1.42 1.87 -1.94; O 108: -1.17 2.10 1.62; O 72: -2.89 0.09 -0.34; O 73: -1.76 -1.17 2.01; O 100: 3.28 0.19 0.06; O 158: 0.89 0.28 3.00; Zn 50: -0.67 -2.79 1.34; In 11: 0.40 2.71 -2.40; O 143: 2.22 2.32 1.14; O 141: 2.35 1.99 -2.10; Ga 37: 3.14 2.01 -0.46; O 135: 0.74 -3.07 -1.38; Zn 67: -2.77 2.04 0.23; O 82: -1.72 -1.37 -2.71; Ga 40: 2.24 0.45 -3.25; In 14: 0.27 -2.20 -3.26; Ga 42: 0.79 -1.54 3.38; In 16: -3.36 -1.68 0.67; O 77: -1.91 -3.31 0.01; O 75: 0.12 4.02 -0.64; In 25: 0.56 3.51 1.59; In 12: 2.97 0.74 2.36; O 101: 0.74 1.24 -4.12; In 17: 3.83 -2.05 -2.54", "about_this_form": ["A wider search in r²SCAN has since found a lower form at this site and charge.", "In r²SCAN this form's highest filled level lies over the conduction edge or within 0.3 eV of it, so in a larger cell the band may take its electrons.", "Its H is bonded as at charge +1, and metals nearby trap the two further electrons. Except in Ga-rich films with no In, such forms nearly always lie over their site's form at +1 in HSE06, even with the Fermi level at the conduction edge."], "nuclei": [{"nucleus": "²H of atom 167", "is": "an H on metal", "neighbours_(and_how_many_O_each_metal_has)": "Zn at 1.63 Å (3 O), Zn at 1.89 Å (4 O), In at 2.13 Å (5 O); nearest O at 2.37 and 2.84 Å", "C_Q_MHz": {"r²SCAN": 0.049, "LAK": 0.05, "HSE06": 0.05}, "η": {"r²SCAN": 0.74, "LAK": 0.76, "HSE06": 0.77}}, {"nucleus": "¹⁷O of atom 139", "is": "the most changed O within 4 Å", "neighbours_(and_how_many_O_each_metal_has)": "Ga at 1.95 Å (4 O), In at 2.15 Å (5 O), In at 2.17 Å (6 O), Zn at 2.28 Å (4 O)", "from_the_defect_Å": 2.02, "in_the_perfect_film": "Ga at 1.85 Å (4 O), In at 2.12 Å (5 O), In at 2.35 Å (6 O), In at 2.38 Å (6 O)", "moved_from_there_Å": 1.54, "in_the_perfect_film_in_r²SCAN": {"C_Q_MHz": 2.96, "η": 0.88}, "C_Q_MHz": {"r²SCAN": 2.5, "LAK": 2.35, "HSE06": 2.68}, "η": {"r²SCAN": 0.63, "LAK": 0.66, "HSE06": 0.66}}, {"nucleus": "⁶⁷Zn of atom 71", "is": "the nearest metal to an H on metal", "neighbours": "O at 1.95, 1.96 and 2.03 Å; H at 1.63 Å; nearest metal Ga at 2.90 Å", "from_the_defect_Å": 1.63, "in_the_perfect_film": "O at 1.94, 1.96, 1.98 and 2.06 Å; nearest metal Ga at 2.94 Å", "moved_from_there_Å": 0.09, "in_the_perfect_film_in_r²SCAN": {"C_Q_MHz": 13.4, "η": 0.29}, "C_Q_MHz": {"r²SCAN": 9.1, "LAK": 9.4, "HSE06": 9.6}, "η": {"r²SCAN": 0.59, "LAK": 0.54, "HSE06": 0.53}}, {"nucleus": "¹¹⁵In of atom 17", "is": "a metal with a share of the trapped electrons", "neighbours": "O at 2.09, 2.14 and 2.19 Å; nearest metal Ga at 3.04 Å", "from_the_defect_Å": 4.76, "in_the_perfect_film": "O at 2.03, 2.09, 2.10, 2.12 and 2.32 Å; nearest metal Zn at 2.92 Å", "moved_from_there_Å": 0.38, "s_electrons_gained_in_r²SCAN": 0.17, "in_the_perfect_film_in_r²SCAN": {"C_Q_MHz": -115, "η": 0.1}, "C_Q_MHz": {"r²SCAN": -270, "LAK": -287, "HSE06": -293}, "η": {"r²SCAN": 0.57, "LAK": 0.53, "HSE06": 0.55}}], "other_atoms_within_4_Å": {"columns": "the atom (and its neighbours), its distance from the defect in Å, C_Q in MHz in the perfect film in r²SCAN, the same here in r²SCAN, LAK and HSE06, and η here in r²SCAN", "rows": ["Zn 58 (4 O and 1 H, was 4 O) 1.84 -15.3 -17.5 -17.6 -17.9 0.72", "In 10 (5 O and 1 H, was 6 O) 2.06 -290 -198 -197 -209 0.19", "O 125 (InGaZn) 2.84 3.55 4.29 4.02 4.40 0.84", "O 83 (InGaZn, was InGaZn2) 2.85 3.57 4.24 3.90 4.46 0.79", "O 108 (InGaZn2) 2.90 -2.07 -2.03 -2.00 -2.15 0.72", "O 72 (InZn3) 2.91 2.39 2.69 2.55 2.77 0.86", "O 73 (In2Zn2) 2.91 2.76 2.69 2.57 2.78 0.51", "O 100 (In3Ga) 3.06 2.80 2.95 2.83 3.03 0.50", "O 158 (InGaZn2) 3.14 1.96 1.93 1.86 2.01 0.27", "Zn 50 (4 O) 3.17 -32.6 -30.6 -30.6 -32.2 0.67", "In 11 (5 O) 3.26 -215 -179 -178 -189 0.21", "O 143 (In2Ga) 3.26 4.63 4.83 4.46 5.07 0.18", "O 141 (InGa2) 3.28 5.17 5.19 4.83 5.41 0.14", "Ga 37 (4 O) 3.43 20.4 22.1 22.0 22.8 0.07", "O 135 (In3Zn) 3.45 2.13 -1.65 -1.55 -1.82 0.74", "Zn 67 (5 O, was 6 O) 3.45 12.5 14.7 15.2 14.9 0.25", "O 82 (InGaZn) 3.45 5.26 4.41 4.06 4.63 0.84", "Ga 40 (4 O) 3.53 8.6 12.3 13.0 12.9 0.82", "In 14 (6 O) 3.77 -275 224 222 233 0.58", "Ga 42 (4 O) 3.80 14.3 14.6 14.6 15.1 0.74", "In 16 (6 O) 3.81 293 320 318 335 0.41", "O 77 (In3Zn) 3.83 -2.84 -2.61 -2.43 -2.80 0.55", "O 75 (In3Ga) 3.85 -2.64 -2.37 -2.22 -2.46 0.71", "In 25 (6 O) 3.85 -182 -195 -194 -203 0.68", "In 12 (6 O) 3.86 -108 -119 -118 -126 0.30", "O 101 (InGa2) 3.95 4.42 5.02 4.79 5.20 0.45"]}, "run_times": ["r²SCAN ground state, with core levels and field gradients, in VASP, 2 runs (168 atoms): 615 to 914 s each on 16 vCPUs (AMD EPYC, Intel Xeon).", "LAK ground state, with core levels and field gradients, in VASP (168 atoms): 509 s on 16 vCPUs (AMD EPYC).", "HSE06 ground state, with core levels and field gradients, in VASP (168 atoms): 3,114 s on 16 vCPUs (AMD EPYC)."]}